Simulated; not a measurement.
{"formula": "CoV3Sb2(PO4)6", "space_group": "P1", "property": "magnetic ground state among collinear orders", "method": {"name": "r²SCAN+U (U = 2.3 eV on Co and 1 eV on V)", "program": "dft", "known_error": "On oxides and halides with a U in our tests, it told rightly whether a magnet has a net moment or is an antiferromagnet in 158 of 184, missed measured ordered moments by 0.3 μB on average, and gave an order to 10 of 11 that really have none. Its competing phases and elements may have used any of our builds. Put on one zero, their energies agreed within 0.13 meV per atom in nine of ten, but about one magnetic run in fifty ended in another state."}, "notes": ["The moments are spins alone, and a site's is that within a sphere whose radius is about 0.4 of its atom's shortest bond.", "A label such as V3 counts that element's sites, in the structure's order.", "The values with spin–orbit coupling rest on a further run, with no atom moved and the spins started along c. All the others leave it out.", "In our tests on oxides, the gap in r²SCAN with a U missed measured ones by 0.5 eV on average, and was about as often too wide as too narrow.", "With a U, an order of the d orbitals can distort a crystal far more than it really does."], "caution": "Some of these results are doubtful; see the notes after them.", "structure": {"cell": {"a": 8.49, "b": 8.493, "c": 8.953, "alpha": 61.99, "beta": 61.84, "gamma": 60.06}, "sites": [["Co", "1a", 0, 0, 0], ["V", "1a", 0.3096, 0.3046, 0.0791], ["V", "1a", 0.5055, 0.5046, 0.4824], ["V", "1a", 0.8127, 0.8044, 0.5734], ["Sb", "1a", 0.1371, 0.1369, 0.5861], ["Sb", "1a", 0.637, 0.6358, 0.0852], ["P", "1a", 0.1223, 0.409, 0.7665], ["P", "1a", 0.2047, 0.9075, 0.2637], ["P", "1a", 0.4155, 0.7017, 0.7622], ["P", "1a", 0.6266, 0.2044, 0.2575], ["P", "1a", 0.7017, 0.1178, 0.7648], ["P", "1a", 0.9102, 0.622, 0.2609], ["O", "1a", 0.0581, 0.842, 0.4349], ["O", "1a", 0.0974, 0.4548, 0.2369], ["O", "1a", 0.1389, 0.2138, 0.7689], ["O", "1a", 0.1549, 0.3767, 0.9313], ["O", "1a", 0.2021, 0.0919, 0.2525], ["O", "1a", 0.2079, 0.8989, 0.0971], ["O", "1a", 0.2187, 0.8755, 0.7654], ["O", "1a", 0.2836, 0.4592, 0.5928], ["O", "1a", 0.3919, 0.5364, 0.9261], ["O", "1a", 0.4115, 0.7478, 0.2831], ["O", "1a", 0.4557, 0.2042, 0.2417], ["O", "1a", 0.4645, 0.6604, 0.5893], ["O", "1a", 0.5378, 0.142, 0.9322], ["O", "1a", 0.5549, 0.4099, 0.2825], ["O", "1a", 0.565, 0.7656, 0.7379], ["O", "1a", 0.6599, 0.2814, 0.5941], ["O", "1a", 0.6697, 0.053, 0.4241], ["O", "1a", 0.752, 0.5531, 0.2812], ["O", "1a", 0.7636, 0.9282, 0.7423], ["O", "1a", 0.7949, 0.2141, 0.089], ["O", "1a", 0.856, 0.6509, 0.4357], ["O", "1a", 0.8775, 0.1344, 0.768], ["O", "1a", 0.8954, 0.7982, 0.1002], ["O", "1a", 0.9312, 0.559, 0.7503]], "relaxed_in": "r²SCAN+U (U = 2.3 eV on Co and 1 eV on V)", "starting_structure": "a calculated one from the Materials Project"}, "values": {"magnetic_order": "ferromagnetic", "kind_of_order_is_decided_in_this_method": false, "net_moment_μB_per_formula_unit": 8.0, "magnetisation_T": 0.2, "site_moments_μB": {"Co": 2.56, "V3": 1.52, "V2": 0.88, "V1": 1.51, "O6": 0.03, "O20": 0.03, "O23": 0.03}, "with_spin_orbit": {"sizes_of_spin_moments_μB": {"Co": 2.56, "V": {"from": 0.88, "to": 1.52}}, "net_spin_moment_μB_per_formula_unit": 8.0}, "without_it_on_the_same_k_points": {"sizes_of_spin_moments_μB": {"Co": 2.56, "V": {"from": 0.88, "to": 1.52}}, "net_spin_moment_μB_per_formula_unit": 8.0}, "list_of_orders": [{"order": "parallel spins", "energy_meV_per_magnetic_atom": 0}, {"order": "Co opposed to V (spins opposed in all of the Co–V3 pairs at 4.31 Å, all of the Co–V1 pairs at 4.92 Å and all at 4.94 Å)", "energy_meV_per_magnetic_atom": 0.5}, {"order": "spins opposed in all of the Co–V3 pairs at 4.31 Å, none of the Co–V1 pairs at 4.92 Å and none at 4.94 Å", "energy_meV_per_magnetic_atom": 0.7}]}, "ground_state": {"method": "r²SCAN+U", "program": "dft", "energy_above_hull_meV_per_atom": 62}, "notes_on_the_results": {"notes": ["By their coarse meshes of k-points, the list's energies can be several meV off.", "The crystal's relaxation began in space group R3 with 36 atoms in the primitive cell, and didn't keep that symmetry.", "The magnetic order is undecided, since the lowest states are too close to rank with confidence. One of them has a net moment of 2.0 μB per formula unit, and the values are for another.", "This is the lowest state found from 65 collinear starts. The list's distances and energies, per Co or V atom, are from rougher runs with fewer k-points, on the structure relaxed from parallel spins. In the rougher runs, an opposed order at +3.1 meV per Co or V atom has a gap in r²SCAN+U that is 0.07 eV wider than parallel spins'. The list leaves out further states, from +1.1 up.", "The electrons with a U may settle in several states, and this is the lowest that a search found in this cell. The orbitals with a U have less symmetry than the starting structure, and the atoms were free to follow. A run that starts from free atoms' orbitals, with high parallel spins, ends instead in a metal. That lies 33 meV per atom above the lowest state that a search of the orbitals finds, with both on a starting guess that a learned potential had relaxed and DFT hadn't."]}}